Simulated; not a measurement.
{"formula": "Hf3ZrS8", "space_group": "R-3m", "property": "point defect", "of": {"defect": "Zr vacancy"}, "method": {"name": "HSE06 supercell at one k-point, with the atoms held where r²SCAN+rVV10 left them after a search in PBEsol, and corrected for its size", "program": "VASP 6.6.1, with our DFT code for the band gap and the permittivities, and pydefect 0.10.1 for the correction"}, "notes": ["Charges from +2 to −4 were calculated, in a supercell of 48 atoms whose images lie 10.3 Å apart. There, at one mean-value k-point, away from Γ, VASP relaxed 42 defect structures with PBEsol, and then, with r²SCAN+rVV10, the best at each charge that the defect held. A relaxation stops, often at its first step in the second functional, once it is predicted to gain under 4 meV more in the first or 8 meV in the second, and that gain is counted. One that runs out of steps may have up to 50 meV left. The size correction (after Kumagai and Oba) uses a static permittivity of 5 to 38 by axis.", "The remaining notes are on the crystal's structure and ground state.", "The gap in r²SCAN+rVV10 is typically 20 to 30% too narrow, by our tests."], "caution": "Some of these results are doubtful; see the notes after them.", "structure": {"cell": {"a": 7.289, "c": 18.011}, "sites": [["Hf", "9d", 0.5, 0, 0.5], ["Zr", "3b", 0, 0, 0.5], ["S", "6c", 0, 0, 0.2463], ["S", "18h", 0.1653, 0.8347, 0.0868]], "relaxed_in": "r²SCAN+rVV10", "starting_structure": "a calculated one from the Alexandria database"}, "values": {"host_band_gap_eV": 1.7, "stable_charges": [2, 0, -2, -4], "transition_levels": [{"charges": "+2/0", "above_valence_band_eV": 0.6, "below_conduction_band_eV": 1.1}, {"charges": "0/-2", "above_valence_band_eV": 1.14, "below_conduction_band_eV": 0.56}, {"charges": "-2/-4", "above_valence_band_eV": 1.52, "below_conduction_band_eV": 0.18}]}, "ground_state": {"method": "r²SCAN+rVV10", "program": "our DFT code", "energy_above_hull_meV_per_atom": 8, "magnetic_order": "none"}, "notes_on_the_results": {"notes": ["VASP then ran HSE06 on eight of the defect's structures and on the perfect cell, with the atoms held. Those are the states that were stable in r²SCAN or might become so, and the hybrid hasn't tested any other charge. The valence-band top is the perfect cell's highest level, moved by r²SCAN's step from its k-point to the true top, and the gap of 1.7 eV is HSE06's by our DFT code. These values leave out spin–orbit coupling, which hardly changes the ground state's gap.", "As the Fermi level rises through the gap, the defect's charge goes from +2 to 0, then −2, then −4. (+2/0) lies 0.60 eV above the valence-band top and 1.10 eV below the conduction-band bottom. It takes more than one electron at once (negative U), and there the charge +1 lies 0.35 eV higher. (0/−2) lies 1.14 eV above the valence-band top and 0.56 eV below the conduction-band bottom. It takes more than one electron at once (negative U), and there the charge −1 lies 0.39 eV higher. (−2/−4) lies 1.52 eV above the valence-band top and 0.18 eV below the conduction-band bottom. It takes more than one electron at once (negative U), and there the charge −3 lies 0.41 eV higher.", "Counting from the valence-band top, the study from r²SCAN+rVV10's energies, in the same gap, has (+2/0) at 0.51 eV; (0/−2) at 1.06 eV; (−2/−4) at 1.36 eV.", "At a charge of −4, its 6 nearest S (at first 2.56 Å away) move about 0.1 Å outwards. At a charge of −2, its 6 nearest S (at first 2.56 Å away) move by up to 0.2 Å outwards and 0.7 Å inwards, and two S have formed a bond of 2.12 Å. At a charge of 0, one S atom nearby moves 2.0 Å, into the empty site, and then has 2 S at 2.12 Å. At a charge of +2, one S atom nearby moves 2.9 Å, into the empty site, and then has 3 S at 2.08 to 2.19 Å.", "At a charge of −2 or above, the vacancy's holes can bond the anions around it in many ways. So further starting structures brought those anions together, or moved one towards the empty site. The most promising new structures, if any, were also relaxed in r²SCAN+rVV10, and count where it finds them clearly lower. A still lower one isn't ruled out. That near the conduction-band bottom, and at so high a charge, (−2/−4) may not lie in the gap at all, given the error of the correction for the cell's size.", "At a charge of +2 it has in effect become S on Zr's site beside a vacancy of S. No barrier to that change was calculated, so a plain vacancy may persist, with other levels. Only the nearest neighbours are listed, so longer bonds may be left out."], "on_the_method": {"known_error": "This sort of defect wasn't checked systematically, but donors' levels deeper than 0.1 eV were 0.3 eV from measured ones on average, and anion vacancies' 0.5 eV."}}, "run_times": {"this_property": ["Our DFT code, r²SCAN single point, 2 runs (12 atoms): 9 s (50 k-points) and 12 s (5×5×5 k-mesh) on 4 vCPUs (AMD EPYC).", "Our DFT code, r²SCAN single point with band energies, 2 runs (12 atoms, 50 k-points): 11 s (bands at 11 k-points) and 16 s (bands at 33 k-points) on 4 vCPUs (AMD EPYC).", "Our DFT code, HSE06 single point with band energies (12 atoms, 4×4×4 k-mesh, bands at 1 k-point): 67 s on 16 vCPUs (AMD EPYC).", "Our DFT code, r²SCAN single point with band energies (12 atoms, 4×4×4 k-mesh, bands at 4 k-points): 7 s on 4 vCPUs (AMD EPYC).", "Our DFT code, r²SCAN DFPT Γ-point phonons, permittivity and Born charges with their ground state (12 atoms, 108 k-points, 6×6×6 k-mesh for the density and further k-points of its own for the field's response): 78 s on 16 vCPUs (AMD EPYC).", "pydefect, finite-size charge corrections, 52 runs: 2 to 13 s each on 4 vCPUs, summing to 2.8 min.", "Its runs, timed or not, include those on the perfect crystal, and the semilocal search for the defect's structures."]}}